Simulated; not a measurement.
{"material": "amorphous Zn₇₈In₂₂ oxide", "family": "amorphous oxide semiconductors", "design": {"base": "Zn", "second": "In", "second_percent": 22, "third": null, "third_percent": 0, "fourth": null, "fourth_percent": 0}, "nominal_atomic_percent": {"In": 10.43, "O": 52.61, "Zn": 36.97}, "method": "One cell of this glass, which learned potentials quenched from the melt and DFT then relaxed. One cell's values scatter about the glass's. Springs kept the hot anions from pairing. So fast a quench leaves more disorder than a real glass has, and the composition may really crystallise or unmix. VASP then calculated the cells in r²SCAN+rVV10 at one k-point, without spin. A cell counts as relaxed if no force is over 0.15 eV/Å. A learned potential proposes how the ions follow a strain or a field, and directions in which it slides are pinned. That can leave one cell's modulus a fifth too high. The moduli are Voigt's averages, an upper bound. Neighbours are counted within 1.32 times the cation's usual distance to its three nearest anions, and their means are over the cations. The mean bond length averages each kind of bond's median. The formation energy is from the elements' crystals and molecules, whose runs had their own cutoff and k-meshes, with no correction. The electrons' responses are plain r²SCAN's. ε∞ is from our DFT code, by perturbation theory on a 3×3×3 mesh, with the cells as VASP had relaxed them. The ions' part of κ is VASP's, with Born charges from a finite field at one k-point. The spectrum is VASP's, of independent electrons on a 3×3×3 mesh, with the empty bands raised by HSE06's shift. Tauc's line is fitted where α is 30,000 to 200,000 per cm, and no gap is given where it ends well below the cells' lowest transitions. The index is at 633 nm, from our DFT code's ε∞, with that spectrum's dispersion.", "check_against_measurements": {"summary": "Against measurements on dense films and bulk glasses of oxides and oxynitrides, this method's mean error, and its root-mean-square error in a change, were: density 1% low and 5% (45 cases); Young's modulus 18% low and 21% (29 cases); index 1% high and 3% (34 cases); dielectric constant κ 3% low and 37% (76 cases); Tauc gap 13% low and 23% (31 cases, and 1 with no value). Over amorphous materials of all sorts, they were 1% high and 2% for 50 bond lengths, and 1% high and 13% for 53 coordination numbers. No formation energy or thermal conductivity was compared. Those cases had ε∞ from VASP's finite field at one k-point, so the index and κ with our DFT code's ε∞ haven't been compared with measurements.", "properties": {"density": {"bar": "met", "least_change_taken_as_resolved": "12%"}, "Young's modulus": {"bar": "missed, with an error in a change of 21% (23% among films), against a bar of 11% and 64% for predicting no change", "least_change_taken_as_resolved": "26%"}, "refractive index": {"bar": "missed, with an error in a change of 4.1% among films, against a bar of 3.5% and 19% for predicting no change", "least_change_taken_as_resolved": "7%"}, "dielectric constant κ": {"bar": "missed, with an error in a change of 37% (45% among films), against a bar of 15% and 90% for predicting no change", "least_change_taken_as_resolved": "57%"}, "mean bond length": {"bar": "missed, with an error in a change of 2.7% among films, against a bar of 2% and 22% for predicting no change", "least_change_taken_as_resolved": "4%"}, "mean coordination number": {"bar": "missed, with an error in a change of 13% (15% among films), against a bar of 10% and 69% for predicting no change", "least_change_taken_as_resolved": "17%"}}}, "atoms_in_the_cell": {"In": 10, "O": 51, "Zn": 36}, "density_g_per_cm3": 5.846, "youngs_modulus_gpa": 86.111, "mean_coordination": 4.326, "mean_bond_length_angstrom": 2.022, "formation_energy_ev_per_atom": -1.563, "static_dielectric_constant": 13.79, "refractive_index": 2.232, "bulk_modulus_gpa": 94.205, "shear_modulus_gpa": 31.949, "electronic_dielectric_constant": 4.477, "hse06_gap_between_levels_at_gamma_ev": 2.092, "failures": [], "structure_from_the_learned_potential": {"cubic_cell_side_angstrom": 10.725, "positions_angstrom": {"In": [[1.56, 8.741, 5.642], [10.039, 5.896, 4.63], [0.517, 4.284, 7.387], [6.092, 7.1, 9.148], [3.69, 8.604, 3.158], [0.388, 8.204, 2.282], [8.127, 1.448, 5.412], [9.875, 3.122, 1.201], [4.708, 4.967, 2.383], [8.773, 8.268, 10.252]], "O": [[4.063, 6.377, 9.538], [7.773, 9.744, 9.017], [1.367, 2.47, 7.851], [6.637, 0.749, 0.935], [1.3, 2.099, 2.59], [1.231, 0.064, 10.192], [3.392, 6.136, 6.266], [9.45, 9.365, 1.218], [6.819, 5.772, 2.569], [8.165, 10.573, 3.975], [9.8, 1.791, 10.131], [0.914, 4.64, 5.347], [2.896, 2.104, 10.537], [6.297, 7.624, 5.155], [6.129, 0.181, 5.82], [5.01, 4.812, 4.469], [0.378, 9.682, 3.887], [3.644, 9.213, 5.197], [9.286, 4.131, 8.123], [4.327, 3.548, 7.848], [8.702, 0.952, 7.31], [0.027, 7.322, 6.037], [6.82, 2.256, 9.223], [2.764, 1.426, 5.269], [4.956, 3.883, 0.642], [8.22, 5.602, 5.665], [5.52, 8.464, 7.704], [3.018, 10.358, 2.268], [5.767, 9.221, 2.718], [6.703, 8.056, 0.182], [9.929, 4.499, 2.953], [9.419, 6.34, 0.229], [2.702, 4.53, 2.812], [0.74, 10.286, 6.846], [9.521, 1.261, 1.985], [6.545, 5.084, 8.748], [2.599, 8.522, 7.777], [4.328, 0.672, 7.904], [8.302, 6.965, 8.436], [8.478, 9.074, 6.247], [0.967, 5.915, 8.588], [6.851, 2.939, 6.181], [4.025, 9.405, 10.487], [1.436, 7.447, 0.67], [8.09, 3.995, 0.593], [9.438, 7.38, 3.299], [10.265, 1.959, 4.994], [1.951, 7.464, 3.807], [10.35, 8.762, 8.944], [0.804, 3.953, 0.198], [4.306, 7.026, 1.889]], "Zn": [[6.54, 9.493, 4.502], [0.621, 5.868, 10.616], [10.284, 0.156, 0.394], [7.573, 4.444, 7.124], [7.251, 0.53, 9.847], [6.914, 9.902, 7.289], [4.802, 4.473, 9.531], [2.743, 6.602, 8.082], [10.273, 7.167, 7.884], [4.171, 0.317, 5.921], [0.975, 2.123, 9.787], [6.669, 5.776, 4.501], [8.392, 5.136, 9.676], [3.318, 7.525, 0.252], [7.771, 7.333, 6.55], [6.293, 7.484, 1.985], [2.367, 3.332, 1.308], [5.562, 9.833, 0.831], [10.603, 0.757, 3.461], [2.892, 0.227, 0.443], [1.024, 1.343, 6.214], [4.103, 9.569, 8.539], [8.616, 5.616, 1.887], [9.333, 8.984, 4.533], [2.524, 5.653, 4.437], [5.79, 2.067, 7.559], [3.224, 2.116, 8.582], [4.593, 7.689, 6.108], [9.615, 10.015, 7.582], [6.548, 2.831, 0.418], [2.614, 0.982, 3.484], [0.615, 3.359, 3.889], [1.34, 9.618, 8.714], [4.433, 4.4, 6.184], [8.773, 2.317, 8.612], [8.025, 0.031, 2.077]]}}, "structure_relaxed_by_dft": {"cubic_cell_side_angstrom": 10.704, "positions_angstrom": {"In": [[1.568, 8.711, 5.63], [10.002, 5.868, 4.632], [0.556, 4.297, 7.354], [6.065, 7.09, 9.153], [3.699, 8.624, 3.137], [0.391, 8.169, 2.291], [8.08, 1.446, 5.399], [9.799, 3.095, 1.221], [4.689, 4.972, 2.358], [8.753, 8.26, 10.228]], "O": [[4.049, 6.365, 9.529], [7.725, 9.762, 9.081], [1.307, 2.454, 7.854], [6.683, 0.76, 0.922], [1.296, 2.09, 2.571], [1.234, 0.078, 10.164], [3.396, 6.109, 6.233], [9.428, 9.314, 1.242], [6.787, 5.755, 2.565], [8.157, 10.547, 3.995], [9.634, 1.684, 10.092], [0.926, 4.634, 5.318], [2.881, 2.107, 10.496], [6.259, 7.595, 5.109], [6.123, 0.196, 5.829], [4.998, 4.717, 4.431], [0.369, 9.638, 3.897], [3.641, 9.223, 5.173], [9.296, 4.2, 8.085], [4.292, 3.531, 7.831], [8.708, 0.94, 7.279], [0.026, 7.298, 6.023], [6.867, 2.259, 9.184], [2.765, 1.488, 5.259], [4.907, 3.856, 0.64], [8.186, 5.604, 5.664], [5.538, 8.437, 7.679], [2.923, 10.328, 2.256], [5.765, 9.256, 2.691], [6.7, 8.014, 0.209], [9.891, 4.478, 2.954], [9.4, 6.334, 0.229], [2.675, 4.54, 2.762], [0.751, 10.261, 6.824], [9.529, 1.221, 1.985], [6.515, 5.078, 8.741], [2.612, 8.507, 7.737], [4.29, 0.669, 7.88], [8.272, 6.963, 8.425], [8.438, 9.057, 6.258], [0.987, 5.902, 8.579], [6.825, 2.938, 6.182], [4.039, 9.392, 10.466], [1.426, 7.413, 0.674], [8.046, 3.985, 0.595], [9.408, 7.344, 3.291], [10.224, 1.976, 4.988], [1.964, 7.461, 3.795], [10.344, 8.739, 8.929], [0.73, 3.889, 0.166], [4.303, 7.031, 1.892]], "Zn": [[6.512, 9.481, 4.508], [0.609, 5.834, 10.589], [10.329, 0.113, 0.461], [7.523, 4.458, 7.118], [7.711, 0.683, 9.952], [6.911, 9.941, 7.348], [4.768, 4.454, 9.51], [2.754, 6.587, 8.055], [10.239, 7.132, 7.872], [4.161, 0.339, 5.905], [0.9, 2.094, 9.782], [6.638, 5.723, 4.5], [8.365, 5.127, 9.669], [3.303, 7.525, 0.254], [7.702, 7.33, 6.548], [6.293, 7.497, 2.035], [2.351, 3.318, 1.276], [5.665, 9.815, 0.715], [10.588, 0.738, 3.49], [2.923, 0.24, 0.429], [1.006, 1.344, 6.192], [4.123, 9.55, 8.516], [8.591, 5.636, 1.888], [9.31, 8.945, 4.553], [2.519, 5.647, 4.405], [5.781, 2.047, 7.597], [3.173, 2.103, 8.546], [4.575, 7.681, 6.095], [9.606, 9.981, 7.57], [6.496, 2.802, 0.372], [2.619, 0.998, 3.478], [0.622, 3.347, 3.868], [1.351, 9.599, 8.69], [4.41, 4.342, 6.15], [8.791, 2.397, 8.47], [8.008, 10.701, 2.105]]}}, "run_times": ["melt and quench on the learned potential PET-MAD-S 1.6, 6 runs (95 to 99 atoms): 1,746 to 4,964 s each on 16 vCPUs (AMD EPYC, Intel Xeon).", "r²SCAN response to a field in our DFT code, 4 runs (97 to 99 atoms): 28 to 34 s each on one H100."]}